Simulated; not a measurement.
{"formula": "CsNiScF6", "space_group": "Imma", "property": "band gap", "method": {"name": "HSE06, without phonons or spin–orbit coupling", "program": "dft", "known_error": "In our tests on 44 magnetic insulators of 3d metals, HSE06 missed the measured gap, mostly an edge of absorption, by 0.7 eV on average, and was usually too wide."}, "notes": ["Whether the gap is direct is judged in the zone of the magnetic cell, which is twice as large as the crystal's primitive cell and folds its bands.", "Excitations within a partly filled d shell can absorb light far below this gap.", "The remaining notes are on the crystal's structure and ground state.", "r²SCAN+U can choose the wrong magnetic order, or give one to a crystal that really has none."], "values": {"band_gap_eV": 6.2, "gap_type": "direct", "least_direct_gap_eV": 6.2, "sizes_of_the_largest_moments_within_atomic_spheres_μB": {"Ni": 1.76}}, "structure": {"cell": {"a": 7.382, "b": 7.603, "c": 10.566}, "sites": [["Cs", "4e", 0, 0.25, 0.6031], ["Ni", "4c", 0.25, 0.25, 0.25], ["Sc", "4a", 0, 0, 0], ["F", "4e", 0, 0.25, 0.316], ["F", "4e", 0, 0.25, 0.9291], ["F", "16j", 0.1965, 0.0595, 0.1224]], "relaxed_in": "r²SCAN+U (U = 2.4 eV on Ni)", "starting_structure": "a calculated one from the Alexandria database"}, "ground_state": {"method": "r²SCAN+U", "program": "dft", "energy_above_hull_meV_per_atom": 0, "band_gap_eV": 4.99, "magnetic_order": "antiferromagnetic"}, "run_times": {"this_property": ["HSE06 single point with band energies (36 atoms, 8 k-points, bands at 4 k-points, spin-polarised): 98 s on 16 vCPUs (Intel Xeon)."]}}